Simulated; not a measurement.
{"formula": "Sr4RhCl3", "space_group": "P2/c", "property": "relaxed structure and formation energy", "method": {"name": "r²SCAN+rVV10", "program": "dft"}, "notes": ["The hull is built from a list of measured and predicted phases of these elements, in the same method. Most of those were relaxed by a learned potential and then loosely by DFT, which in a few left the potential's cell as it was.", "In our tests the cohesive energies of 22 transition metals missed by 0.4 eV per atom on average, and a compound carries its elements' errors in proportion.", "A label such as Sr1 counts that element's sites, in the structure's order.", "The formation energy is relative to fcc Sr (ferromagnetic in r²SCAN+rVV10, unlike the real metal; the moments lower that metal by about 8 meV per Sr atom), fcc Rh and Cl₂ molecules.", "Our list of phases has no other structure of this formula, so none was compared."], "caution": "Some of these results are doubtful; see the notes after them.", "values": {"formation_energy_eV_per_atom": -1.645, "energy_above_hull_meV_per_atom": 80, "cohesive_energy_eV_per_atom": 3.84, "band_gap_eV": 0.0, "states_at_fermi_level_per_eV_per_atom": 0.19, "unenhanced_sommerfeld_coefficient_mJ_per_K2_per_mol_of_atoms": 0.46, "density_g_per_cm3": 3.81, "volume_Å3_per_atom": 30.53, "magnetic_order": "none", "dimensions_of_bonding": 3, "is_polar": false, "nearest_neighbours_Å": {"Sr–Rh": 2.88, "Sr–Cl": 2.94}, "neighbours": {"Sr1": "2 Rh at 2.90 and 2.96 Å and 3 Cl (1 at 3.12, 1 at 3.40 and 1 at 3.53 Å) [1 more Cl at 3.95 Å]", "Sr2": "1 Rh at 2.88 Å and 5 Cl at 2.94 to 3.14 Å", "Rh": "6 Sr (2 at 2.88, 2 at 2.90 and 2 at 2.96 Å) [octahedron, angles 85 to 93°]", "Cl1": "6 Sr (2 at 3.02, 2 at 3.14 and 2 at 3.53 Å)", "Cl2": "6 Sr (2 at 2.94, 2 at 3.12 and 2 at 3.40 Å)", "Cl3": "4 Sr (2 at 3.04 and 2 at 3.13 Å)"}, "shortest_distances_of_other_pairs_Å": {"Sr–Sr": 3.9}, "lowest_mixture_of_other_formulas": [{"formula": "SrCl2", "space_group": "Pnma", "share_of_atoms": 0.562, "formation_energy_eV_per_atom": -2.932, "structure_is_by_analogy": true}, {"formula": "Sr5Rh2", "space_group": "C2/c", "share_of_atoms": 0.438, "formation_energy_eV_per_atom": -0.172, "structure_is_from": "Alexandria"}], "energy_above_that_mixture_meV_per_atom": 80}, "structure": {"cell": {"a": 7.43, "b": 9.303, "c": 7.411, "beta": 107.52}, "sites": [["Sr", "4g", 0.2332, 0.0973, 0.4909], ["Sr", "4g", 0.2298, 0.3474, 0.9644], ["Rh", "2e", 0, 0.88, 0.25], ["Cl", "2e", 0, 0.4041, 0.25], ["Cl", "2f", 0.5, 0.1709, 0.25], ["Cl", "2f", 0.5, 0.5575, 0.25]], "relaxed_in": "r²SCAN+rVV10", "before_relaxation": {"source": "a guess, made by putting other elements into a known structure and scaling its cell", "space_group": "P2/c", "cell": {"a": 8.081, "b": 9.055, "c": 7.484, "beta": 109.61}, "sites": [["Sr", "4g", 0.2115, 0.1053, 0.495], ["Sr", "4g", 0.227, 0.3393, 0.969], ["Rh", "2e", 0, 0.8736, 0.25], ["Cl", "2e", 0, 0.3943, 0.25], ["Cl", "2f", 0.5, 0.1318, 0.25], ["Cl", "2f", 0.5, 0.6118, 0.25]]}}, "notes_on_the_results": {"notes": ["DFT reaches this structure both by itself and after a learned potential has taken the relaxation's first steps. No distortion of lower symmetry was looked for, except any that an order of spins or orbitals brings, so the crystal may be unstable against one.", "The states at the Fermi level are averaged over about 0.1 eV. Its bands overlap so little that this average may be what gives it most of them, so they and the Sommerfeld coefficient are only rough.", "The crystal's relaxation moved far from the starting structure.", "Through its 3 Cl, Sr1 shares edges with 2 Sr, and corners with 11 Sr (Sr–Cl–Sr 72 to 175°). Through its 5 Cl, Sr2 shares edges with 6 Sr, and corners with 9 Sr (Sr–Cl–Sr 79 to 175°). That count leaves out Rh.", "The SrCl₂ in the mixture lies 9 meV per atom below a measured form, which is in space group Fm-3m (COD 1541509).", "No lower state came from starting with parallel or opposed spins. The relaxation ended with a net 0.08 μB in its cell of 16 atoms, which counts as only a trace, so the final run had no spin.", "It has no gap, as the valence and conduction bands overlap, by at least 0.07 eV.", "Its bands, in r²SCAN+rVV10, touch or overlap only slightly, and that functional can close a real gap."], "on_the_method": {"known_error": "On compounds with a large volume per atom in our tests, it missed measured formation enthalpies by 0.06 eV per atom and volumes by 1.7% on average. Its competing phases and elements may have used any of our builds. Put on one zero, their energies agreed within 0.13 meV per atom in nine of ten, but about one magnetic run in fifty ended in another state."}}, "run_times": {"relaxation_and_ground_state": ["The learned potential PET-MAD, first guess at the structure, which DFT may not use (16 atoms): 8 s on 4 vCPUs (Intel Xeon).", "r²SCAN+rVV10 single point, 13 runs: from 12 s (16 atoms, 72 k-points, light settings) to 2.1 min (32 atoms, 36 k-points, spin-polarised, light settings) on 16 vCPUs (Intel Xeon), summing to 8.0 min.", "r²SCAN+rVV10 relaxation, 4 runs (16 atoms): from 13 s (36 k-points, 6 steps) to 2.3 min (90 k-points, spin-polarised, 7 steps) on 16 vCPUs (Intel Xeon), summing to 3.9 min.", "r²SCAN+rVV10 single point with band energies, 2 runs (16 atoms, 108 k-points): 21 s (bands at 16 k-points) and 78 s (bands at 162 k-points) on 16 vCPUs (Intel Xeon).", "Together these used 3.6 vCPU-hours."]}}